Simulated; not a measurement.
{"formula": "NaTl2Sc3F12", "space_group": "R-3m", "property": "Bader charges", "method": {"name": "r²SCAN, with Bader's analysis of the density", "program": "our DFT code", "known_error": "In our tests on over 100 crystals, our DFT code's and VASP's mean charges of an element differed by 0.01 e in the median, and by about 0.3 e at most, in perchlorates, where our DFT code's match a calculation with all the electrons."}, "notes": ["A Bader charge is not an oxidation state: in a salt it's usually smaller, and in an alloy it also counts how the atoms share the space.", "Our own script averages the atoms' charges, and gives any maximum of the density on a bond between two like atoms of a non-metal or metalloid to those atoms.", "The values leave out spin–orbit coupling.", "The remaining notes are on the crystal's structure and ground state.", "The gap of a halide in r²SCAN is typically 25 to 35% too narrow, by our tests.", "With spin–orbit coupling a gap in r²SCAN is usually too narrow, so it needn't be nearer the real one than the gap without."], "structure": {"cell": {"a": 7.785, "c": 17.9}, "sites": [["Na", "3a", 0, 0, 0], ["Tl", "6c", 0, 0, 0.3584], ["Sc", "9d", 0.5, 0, 0.5], ["F", "18h", 0.123, 0.877, 0.165], ["F", "18h", 0.1651, 0.8349, 0.7227]], "relaxed_in": "r²SCAN", "starting_structure": "a calculated one from the Alexandria database"}, "values": {"mean_charges_e": {"Na": 0.92, "Tl": 0.9, "Sc": 2.25, "F": -0.79}, "mean_basin_volumes_Å3": {"Na": 9.6, "Tl": 37.0, "Sc": 8.0, "F": 17.0}}, "ground_state": {"method": "r²SCAN", "program": "our DFT code", "energy_above_hull_meV_per_atom": 47, "magnetic_order": "none"}, "run_times": {"this_property": ["Our DFT code, r²SCAN single point with Bader charges (18 atoms, 5×5×5 k-mesh): 19 s on 4 vCPUs (Intel Xeon)."]}}